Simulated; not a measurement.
{"formula": "Ti3Ta2Mo3", "space_group": "Immm", "property": "Bader charges", "method": {"name": "r²SCAN, with Bader's analysis of the density", "program": "our DFT code", "known_error": "In our tests on over 100 crystals, our DFT code's and VASP's mean charges of an element differed by 0.01 e in the median, and by about 0.3 e at most, in perchlorates, where our DFT code's match a calculation with all the electrons."}, "notes": ["Sites are numbered by element in the order of the structure's list, and are given only where an element's atoms differ by 0.05 e or more.", "A Bader charge is not an oxidation state: in a salt it's usually smaller, and in an alloy it also counts how the atoms share the space.", "Our own script averages the atoms' charges, and gives any maximum of the density on a bond between two like atoms of a non-metal or metalloid to those atoms.", "Electrons between the atoms, as in an electride, count as an atom's unless the density has a maximum there.", "The values leave out spin–orbit coupling."], "values": {"mean_charges_e": {"Ti": 1.08, "Ta": -0.03, "Mo": -1.07}, "charges_of_unlike_sites_e": {"Mo1": -1.2, "Mo2": -1.0}, "mean_basin_volumes_Å3": {"Ti": 10.8, "Ta": 18.4, "Mo": 20.9}}, "structure": {"cell": {"a": 3.248, "b": 4.701, "c": 17.267}, "sites": [["Ti", "2a", 0, 0, 0], ["Ti", "4j", 0.5, 0, 0.3822], ["Ta", "4i", 0, 0, 0.2426], ["Mo", "2c", 0.5, 0.5, 0], ["Mo", "4j", 0.5, 0, 0.1229]], "relaxed_in": "r²SCAN", "starting_structure": "a calculated one from the Alexandria database"}, "ground_state": {"method": "r²SCAN", "program": "our DFT code", "energy_above_hull_meV_per_atom": 94, "magnetic_order": "none"}, "run_times": {"this_property": ["Our DFT code, r²SCAN single point with Bader charges (8 atoms, 675 k-points): 59 s on 4 vCPUs (Intel Xeon)."]}}